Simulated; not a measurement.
{"subject": "A step of wet etching: the B–O bond of B(OH)₂–OSi(OH)₃, attacked in water by H₃PO₄, with 6 further water molecules", "context": "The cluster is a free molecule that stands for one site of borosilicate glass, with no lattice to hold it. The etchant is met in hot phosphoric acid. Clusters and etchants are crossed systematically, so this needn't be a workable etch, and one step's rate isn't a film's etch rate.", "cluster_smiles": "O[Si](O)(O)[O:2][B:1](O)O", "etchant_smiles": "[OH:3]P(O)(O)=O", "numbered_atoms": "1 is the centre, 2 leaves it, and 3 or an atom like it attacks. Protons on N, O, S and halogens are free to move, so the names are of the starting forms.", "total_charge": 0, "method": {"search": "A learned potential (OrbMol-v2), with a correction for the solvent that we fitted to DFT, searched at random for the complexes, intermediates and saddles, with protons passing directly or by way of the other molecules. It kept only paths on which the named etchant breaks the named bond, though a water may bind the centre too, and which leave the cluster's other bonds whole. So an attack by another of the molecules, on another bond or on a capping group may be faster. Most of that search ran on a quicker network that we taught to copy the potential, which then refined the lowest. All structures are closed shells, so no path by way of radicals, or of the solid's own electrons and holes, was searched.", "structures_and_vibrations": "B3LYP-D4 in PySCF, in a C-PCM continuum of water with SMD's radii (but at least 2 Å for metals), then converged the lowest candidates, followed each saddle downhill to both its ends by relaxations in short steps, and gave the vibrations, by differences of its forces. Its basis is def2-SVP on H to F, and def2-TZVP on heavier atoms without the main groups' f functions, with diffuse functions on N, chalcogens and halogens. Every structure, vibration and energy here is from DFT or beyond. ", "energies": "Final energies are single points by PySCF, in the def2-TZVPD basis with density fitting, in SMD's continuum of water at 25 °C, with SMD18's radii for Br and I and at least 2 Å for each metal. Elements past Kr have def2's scalar-relativistic core potentials, and there is no other relativity, no spin–orbit coupling and no counterpoise correction. The second continuum is C-PCM, with 1.2 times the van der Waals radii (1.32 Å for H, and at least 2.4 Å for metals) and no surface tensions. The values in a vacuum are on the same structures. There most ions with two or more negative charges don't bind their last electrons, which only the basis holds in. CCSD(T) is a composite estimate of its basis limit in a vacuum, with ωB97M-V's solvation energy added: Hartree–Fock in quadruple zeta, MP2's correlation extrapolated from triple and quadruple zeta (both by PySCF), and Psi4's DLPNO-CCSD(T) less its local MP2 in triple zeta, with its normal cut-offs, but for a tight one on pairs and looser ones on triples. The bases are jun-cc-pV(n+d)Z for H, B to F and Al to Cl, cc-pwCVnZ for the d block, and aug-cc-pwCVnZ less its highest diffuse shell for the heavier p block, with core potentials from Cu on. The d block's outer cores and the heavier p block's d shells are correlated, and other cores are frozen. On 14 small reactions of ours, the local approximation was 0.014 eV (0.6% of their mean size) from canonical CCSD(T) on average, and at most 0.04 eV (3%), and bound every complex a little too weakly.", "charges_and_bond_orders": "Charges, Wiberg's bond orders (both in intrinsic atomic orbitals) and frontier levels are ωB97M-V's in SMD. Atoms are numbered by their lines in that point's own structure, and angles are in degrees.", "free_energies": "A free energy adds to each method's energy the zero-point and thermal terms of a rigid rotor and harmonic oscillator, with Grimme's free-rotor entropy for soft modes, at 1 mol/L. Each state is the lowest arrangement that was found for it, with no symmetry number or entropy of conformers, so values are for one bond. Changes of conformer and of hydrogen bonds, the moves of protons away from an intermediate's centre or within the reactants' and products' complexes, and a metal's uptake of water are all taken to be fast.", "barriers_and_rates": "The barrier is the largest rise in free energy along the path, from the separate reactants, their complex, or any intermediate that is reached before that rise's top. B3LYP-D4, with estimated thermal terms, judges which minima off the path are so reached. But where such a minimum seemed deep enough to raise the barrier, and its way in lay within about 30 kJ/mol of that top, ωB97M-V at 25 °C settles it for all methods. Every method's barrier is along the path that is lowest by ωB97M-V, which needn't be its own lowest. Rates are Eyring's, with no tunnelling or recrossing. The continuum is that of pure water at 25 °C at every temperature, which is a rough stand-in for a hot or concentrated bath, and its own entropy is counted in the energy. Bringing molecules together costs a gas's entropy here, so a barrier from the separate reactants probably grows too fast with temperature, by roughly 15 kJ/mol in 100 K, and these rates give no reliable activation energy."}, "known_errors": "These calculations missed their check against measurements, in every method. On 31 measured rates of molecules in water, ωB97M-V's barriers are 13 kJ/mol (17%) off on average, which is over a hundredfold in rate. It orders 49 of 53 clearly different pairs of molecules' rates rightly, but its differences are about as far off as the measured ones are large. Against 19 etch rates of Si, Ge and their compounds, each taken as one site's barrier, it's 27 kJ/mol (30%) off, and orders only 16 of 21 clear pairs rightly, so it doesn't predict selectivities. Its 22 activation energies are 30 kJ/mol (51%) too low on average. No molecule tested an oxidation, fluoride's attack on Si, or any bond of Si or Ge but Si–O, and nothing tested HfO₂, ZrO₂, a low-k film or any III–V compound but AlN. For four reactions of fluoroborates, ωB97M-V's barriers are 16 kJ/mol (17%) off on average. In our own tests, three new searches in place of the one, with an earlier and less thorough way of following them up, moved 102 barriers by 4 kJ/mol (6%) on average, 13 of them by over 10, and by at most 26. Converging and vibrating the structures again in a triple-zeta basis on every atom moved 21 smaller cases' barriers by 1.2 kJ/mol (1.4%) on average, and by at most 4. The forces leave out the grid's response. Adding it, on a finer grid, moved 34 structures' free energies by 0.3 kJ/mol on average (0.4% of a typical barrier), and by at most 3.", "separate_reactants": {"about": "The zero of every level is the cluster alone at 1 mol/L, and the etchant together with its waters at 1 mol/L, each in the continuum.", "cluster": {"centre": "B2", "centre's_charge": 0.99, "centre's_neighbours": [{"atoms": "B2–O4", "group": "O(Si), which leaves", "length_ang": 1.375, "bond_order": 0.94, "charge": -0.89, "hydrogen_bonds_accepted": 0}, {"atoms": "B2–O1", "group": "OH", "length_ang": 1.367, "bond_order": 1.01, "charge": -0.75, "hydrogen_bonds_accepted": 0, "angle_from_the_leaving_atom": 121}, {"atoms": "B2–O3", "group": "OH", "length_ang": 1.369, "bond_order": 1.0, "charge": -0.75, "hydrogen_bonds_accepted": 0, "angle_from_the_leaving_atom": 119}], "highest_filled_eV": -11.565, "lowest_empty_eV": 0.49}, "etchant_with_its_waters": {"molecules": "H₃PO₄ + 6 H₂O", "highest_filled_eV": -11.023}}, "mechanism": "associative: the centre takes a new group, and the bond breaks afterwards", "lowest_path_found": [{"point": "the reactants' complex", "molecules": "BSiH₅O₆ + H₃PO₄ + 6 H₂O", "free_energy_at_25_C_kJ_per_mol": {"ωB97M-V": 9.6, "PBE0-D3(BJ)": 0.4, "r²SCAN-D4": -1.1, "LC-ωPBE-D3(BJ)": 11.1, "ωB97M-V in C-PCM": 8.1}, "energy_without_thermal_terms_by_ωB97M-V_kJ_per_mol": -64.2, "centre": "B6", "centre's_charge": 0.97, "centre's_neighbours": [{"atoms": "B6–O5", "group": "O(Si), which leaves", "length_ang": 1.372, "bond_order": 0.95, "charge": -0.86, "hydrogen_bonds_accepted": 0}, {"atoms": "B6–O7", "group": "OH", "length_ang": 1.371, "bond_order": 1.01, "charge": -0.74, "hydrogen_bonds_accepted": 0, "angle_from_the_leaving_atom": 117}, {"atoms": "B6–O8", "group": "OH", "length_ang": 1.368, "bond_order": 1.0, "charge": -0.74, "hydrogen_bonds_accepted": 1, "angle_from_the_leaving_atom": 124}]}, {"point": "saddle 1", "what": "Between the two ends of its descents, B6–O13 forms and H26 moves from O11 to O15.", "unstable_mode_per_cm": "178i", "that_mode_mostly_changes": ["B6–O13"], "free_energy_at_25_C_kJ_per_mol": {"ωB97M-V": 36.1, "PBE0-D3(BJ)": 40.8, "r²SCAN-D4": 33.1, "LC-ωPBE-D3(BJ)": 43.3, "ωB97M-V in C-PCM": 35.8}, "energy_without_thermal_terms_by_ωB97M-V_kJ_per_mol": -46.2, "centre": "B6", "centre's_charge": 0.9, "centre's_neighbours": [{"atoms": "B6–O5", "group": "O(Si), which leaves", "length_ang": 1.404, "bond_order": 0.88, "charge": -0.88, "hydrogen_bonds_accepted": 0}, {"atoms": "B6–O7", "group": "OH", "length_ang": 1.395, "bond_order": 0.93, "charge": -0.75, "hydrogen_bonds_accepted": 1, "angle_from_the_leaving_atom": 119}, {"atoms": "B6–O8", "group": "OH", "length_ang": 1.402, "bond_order": 0.91, "charge": -0.73, "hydrogen_bonds_accepted": 1, "angle_from_the_leaving_atom": 115}, {"atoms": "B6–O13", "group": "O(P)", "length_ang": 1.968, "bond_order": 0.29, "charge": -0.95, "hydrogen_bonds_accepted": 0, "angle_from_the_leaving_atom": 96}], "other_changing_bonds": [{"atoms": "O11–H26", "length_ang": 1.049, "bond_order": 0.61}, {"atoms": "O15–H26", "length_ang": 1.479, "bond_order": 0.22}]}, {"point": "intermediate 1", "what": "an adduct", "molecules": "BSiH₇PO₁₀⁻ + H₃O⁺ + 5 H₂O", "free_energy_at_25_C_kJ_per_mol": {"ωB97M-V": 30.2, "PBE0-D3(BJ)": 26.7, "r²SCAN-D4": 21.1, "LC-ωPBE-D3(BJ)": 27.6, "ωB97M-V in C-PCM": 40.8}, "energy_without_thermal_terms_by_ωB97M-V_kJ_per_mol": -54.0, "centre": "B6", "centre's_charge": 0.86, "centre's_neighbours": [{"atoms": "B6–O5", "group": "O(Si), which leaves", "length_ang": 1.459, "bond_order": 0.79, "charge": -0.9, "hydrogen_bonds_accepted": 0}, {"atoms": "B6–O7", "group": "OH", "length_ang": 1.449, "bond_order": 0.82, "charge": -0.77, "hydrogen_bonds_accepted": 1, "angle_from_the_leaving_atom": 113}, {"atoms": "B6–O8", "group": "OH", "length_ang": 1.45, "bond_order": 0.82, "charge": -0.75, "hydrogen_bonds_accepted": 1, "angle_from_the_leaving_atom": 109}, {"atoms": "B6–O13", "group": "O(P)", "length_ang": 1.555, "bond_order": 0.61, "charge": -0.88, "hydrogen_bonds_accepted": 0, "angle_from_the_leaving_atom": 104}]}, {"point": "saddle 2", "what": "Between the two ends of its descents, B6–O5 breaks and H26 moves from O19 to O5.", "unstable_mode_per_cm": "183i", "that_mode_mostly_changes": ["O5–B6"], "free_energy_at_25_C_kJ_per_mol": {"ωB97M-V": 54.2, "PBE0-D3(BJ)": 55.8, "r²SCAN-D4": 51.1, "LC-ωPBE-D3(BJ)": 58.7, "ωB97M-V in C-PCM": 56.7}, "energy_without_thermal_terms_by_ωB97M-V_kJ_per_mol": -20.8, "centre": "B6", "centre's_charge": 0.9, "centre's_neighbours": [{"atoms": "B6–O5", "group": "OH(Si), which leaves", "length_ang": 1.999, "bond_order": 0.27, "charge": -0.84, "hydrogen_bonds_accepted": 0}, {"atoms": "B6–O7", "group": "OH", "length_ang": 1.386, "bond_order": 0.96, "charge": -0.75, "hydrogen_bonds_accepted": 0, "angle_from_the_leaving_atom": 100}, {"atoms": "B6–O8", "group": "OH", "length_ang": 1.389, "bond_order": 0.94, "charge": -0.72, "hydrogen_bonds_accepted": 1, "angle_from_the_leaving_atom": 100}, {"atoms": "B6–O13", "group": "O(P)", "length_ang": 1.421, "bond_order": 0.83, "charge": -0.83, "hydrogen_bonds_accepted": 0, "angle_from_the_leaving_atom": 98}], "other_changing_bonds": [{"atoms": "O5–H26", "length_ang": 1.021, "bond_order": 0.65}, {"atoms": "O19–H26", "length_ang": 1.568, "bond_order": 0.17}]}, {"point": "the products' complex", "molecules": "BH₃PO₆⁻ + SiH₄O₄ + H₃O⁺ + 5 H₂O", "free_energy_at_25_C_kJ_per_mol": {"ωB97M-V": 37.2, "PBE0-D3(BJ)": 34.2, "r²SCAN-D4": 29.0, "LC-ωPBE-D3(BJ)": 40.7, "ωB97M-V in C-PCM": 55.7}, "energy_without_thermal_terms_by_ωB97M-V_kJ_per_mol": -44.0, "centre": "B6", "centre's_charge": 0.93, "centre's_neighbours": [{"atoms": "B6–O5", "group": "OH(Si), which leaves", "length_ang": 2.98, "bond_order": 0.03, "charge": -0.92, "hydrogen_bonds_accepted": 0}, {"atoms": "B6–O7", "group": "OH", "length_ang": 1.368, "bond_order": 1.02, "charge": -0.73, "hydrogen_bonds_accepted": 1}, {"atoms": "B6–O8", "group": "OH", "length_ang": 1.367, "bond_order": 1.01, "charge": -0.7, "hydrogen_bonds_accepted": 1}, {"atoms": "B6–O9", "group": "O(P)", "length_ang": 1.384, "bond_order": 0.93, "charge": -0.83, "hydrogen_bonds_accepted": 0}]}], "barrier": {"at_25_C_kJ_per_mol": {"ωB97M-V": 54.2, "PBE0-D3(BJ)": 55.8, "r²SCAN-D4": 52.2, "LC-ωPBE-D3(BJ)": 58.7, "ωB97M-V in C-PCM": 56.7}, "range_over_the_methods_kJ_per_mol": 6.5, "that_range_as_percent_of_ωB97M-V's_barrier": 12, "by_ωB97M-V_it_runs": "from the separate reactants to saddle 2", "its_parts_by_ωB97M-V_kJ_per_mol": {"energy_in_a_vacuum": -64.2, "the_continuum": 43.3, "zero_point_energy": 13.0, "thermal_enthalpy": -3.7, "minus_T_times_entropy": 65.9}, "the_same_rise_by_the_structures'_B3LYP-D4_kJ_per_mol": 45.1}, "rates": [{"celsius": 25, "barrier_by_ωB97M-V_kJ_per_mol": 54.2, "log10_of_the_rate_per_second_with_1_mol_per_L_of_etchant": {"ωB97M-V": 3.3, "PBE0-D3(BJ)": 3.0, "r²SCAN-D4": 3.6, "LC-ωPBE-D3(BJ)": 2.5, "ωB97M-V in C-PCM": 2.9}, "log10_of_the_dilute_rate_constant_from_the_separate_reactants_by_ωB97M-V_L_per_mol_s": 3.3}, {"celsius": 80, "barrier_by_ωB97M-V_kJ_per_mol": 66.2, "log10_of_the_rate_per_second_with_1_mol_per_L_of_etchant": {"ωB97M-V": 3.1, "PBE0-D3(BJ)": 2.8, "r²SCAN-D4": 3.5, "LC-ωPBE-D3(BJ)": 2.4, "ωB97M-V in C-PCM": 2.7}}, {"celsius": 160, "barrier_by_ωB97M-V_kJ_per_mol": 83.6, "log10_of_the_rate_per_second_with_1_mol_per_L_of_etchant": {"ωB97M-V": 2.9, "PBE0-D3(BJ)": 2.7, "r²SCAN-D4": 3.3, "LC-ωPBE-D3(BJ)": 2.3, "ωB97M-V in C-PCM": 2.6}}], "another_path": {"mechanism": "associative: the centre takes a new group, and the bond breaks afterwards", "points": ["the reactants' complex", "saddle 1", "intermediate 1", {"point": "saddle 3", "what": "Between the two ends of its descents, H26 moves from O19 to O5.", "unstable_mode_per_cm": "502i", "that_mode_mostly_changes": ["O5–H26", "O19–H26"], "free_energy_at_25_C_kJ_per_mol": {"ωB97M-V": 51.4, "PBE0-D3(BJ)": 52.6, "r²SCAN-D4": 44.9, "LC-ωPBE-D3(BJ)": 52.3, "ωB97M-V in C-PCM": 62.9}, "energy_without_thermal_terms_by_ωB97M-V_kJ_per_mol": -23.9, "note": "By ωB97M-V, with the thermal terms, it lies under a neighbouring minimum, and so is no barrier from that side.", "centre": "B6", "centre's_charge": 0.86, "centre's_neighbours": [{"atoms": "B6–O5", "group": "O(Si), which leaves", "length_ang": 1.542, "bond_order": 0.62, "charge": -0.83, "hydrogen_bonds_accepted": 1}, {"atoms": "B6–O7", "group": "OH", "length_ang": 1.426, "bond_order": 0.89, "charge": -0.8, "hydrogen_bonds_accepted": 0, "angle_from_the_leaving_atom": 110}, {"atoms": "B6–O8", "group": "OH", "length_ang": 1.443, "bond_order": 0.83, "charge": -0.75, "hydrogen_bonds_accepted": 1, "angle_from_the_leaving_atom": 110}, {"atoms": "B6–O13", "group": "O(P)", "length_ang": 1.5, "bond_order": 0.69, "charge": -0.86, "hydrogen_bonds_accepted": 0, "angle_from_the_leaving_atom": 102}], "other_changing_bonds": [{"atoms": "O5–H26", "length_ang": 1.247, "bond_order": 0.36}, {"atoms": "O19–H26", "length_ang": 1.174, "bond_order": 0.45}]}, {"point": "intermediate 2", "what": "an adduct", "molecules": "BSiH₈PO₁₀ + 6 H₂O", "free_energy_at_25_C_kJ_per_mol": {"ωB97M-V": 51.8, "PBE0-D3(BJ)": 55.6, "r²SCAN-D4": 49.7, "LC-ωPBE-D3(BJ)": 55.0, "ωB97M-V in C-PCM": 56.3}, "energy_without_thermal_terms_by_ωB97M-V_kJ_per_mol": -29.1, "centre": "B6", "centre's_charge": 0.87, "centre's_neighbours": [{"atoms": "B6–O5", "group": "OH(Si), which leaves", "length_ang": 1.6, "bond_order": 0.54, "charge": -0.77, "hydrogen_bonds_accepted": 0}, {"atoms": "B6–O7", "group": "OH", "length_ang": 1.414, "bond_order": 0.91, "charge": -0.79, "hydrogen_bonds_accepted": 0, "angle_from_the_leaving_atom": 109}, {"atoms": "B6–O8", "group": "OH", "length_ang": 1.429, "bond_order": 0.86, "charge": -0.75, "hydrogen_bonds_accepted": 1, "angle_from_the_leaving_atom": 108}, {"atoms": "B6–O13", "group": "O(P)", "length_ang": 1.483, "bond_order": 0.71, "charge": -0.85, "hydrogen_bonds_accepted": 0, "angle_from_the_leaving_atom": 99}]}, {"point": "saddle 4", "what": "Between the two ends of its descents, B6–O5 breaks.", "unstable_mode_per_cm": "156i", "that_mode_mostly_changes": ["O5–B6"], "free_energy_at_25_C_kJ_per_mol": {"ωB97M-V": 62.4, "PBE0-D3(BJ)": 59.7, "r²SCAN-D4": 55.1, "LC-ωPBE-D3(BJ)": 63.0, "ωB97M-V in C-PCM": 74.2}, "energy_without_thermal_terms_by_ωB97M-V_kJ_per_mol": -18.5, "centre": "B6", "centre's_charge": 0.91, "centre's_neighbours": [{"atoms": "B6–O5", "group": "OH(Si), which leaves", "length_ang": 1.875, "bond_order": 0.33, "charge": -0.81, "hydrogen_bonds_accepted": 0}, {"atoms": "B6–O7", "group": "OH", "length_ang": 1.402, "bond_order": 0.91, "charge": -0.73, "hydrogen_bonds_accepted": 1, "angle_from_the_leaving_atom": 102}, {"atoms": "B6–O8", "group": "OH", "length_ang": 1.393, "bond_order": 0.95, "charge": -0.76, "hydrogen_bonds_accepted": 0, "angle_from_the_leaving_atom": 103}, {"atoms": "B6–O9", "group": "O(P)", "length_ang": 1.43, "bond_order": 0.82, "charge": -0.84, "hydrogen_bonds_accepted": 0, "angle_from_the_leaving_atom": 99}]}, "the products' complex"], "barrier_at_25_C_kJ_per_mol": {"ωB97M-V": 62.4, "PBE0-D3(BJ)": 59.7, "r²SCAN-D4": 56.3, "LC-ωPBE-D3(BJ)": 63.0, "ωB97M-V in C-PCM": 74.2}}, "other_minima": [{"point": "intermediate 3", "what": "an adduct", "molecules": "BSiH₈PO₁₀ + 6 H₂O", "free_energy_at_25_C_kJ_per_mol": {"ωB97M-V": 20.3, "PBE0-D3(BJ)": 20.9, "r²SCAN-D4": 16.2, "LC-ωPBE-D3(BJ)": 20.3, "ωB97M-V in C-PCM": 28.7}, "energy_without_thermal_terms_by_ωB97M-V_kJ_per_mol": -63.7, "centre": "B6", "centre's_charge": 0.87, "centre's_neighbours": [{"atoms": "B6–O5", "group": "O(Si), which leaves", "length_ang": 1.433, "bond_order": 0.84, "charge": -0.89, "hydrogen_bonds_accepted": 0}, {"atoms": "B6–O7", "group": "OH₂", "length_ang": 1.542, "bond_order": 0.62, "charge": -0.61, "hydrogen_bonds_accepted": 0, "angle_from_the_leaving_atom": 107}, {"atoms": "B6–O8", "group": "OH", "length_ang": 1.433, "bond_order": 0.86, "charge": -0.75, "hydrogen_bonds_accepted": 1, "angle_from_the_leaving_atom": 111}, {"atoms": "B6–O13", "group": "O(P)", "length_ang": 1.497, "bond_order": 0.69, "charge": -0.87, "hydrogen_bonds_accepted": 0, "angle_from_the_leaving_atom": 108}]}], "ways_into_side_wells": [{"from": "intermediate 1", "to": "intermediate 3", "point": "saddle 5", "what": "Between the two ends of its descents, H32 moves from O16 to O7 and H33 moves from O9 to O16.", "unstable_mode_per_cm": "369i", "that_mode_mostly_changes": ["O9–H33", "O16–H33"], "free_energy_at_25_C_kJ_per_mol": {"ωB97M-V": 41.0, "PBE0-D3(BJ)": 32.7, "r²SCAN-D4": 24.2, "LC-ωPBE-D3(BJ)": 35.5, "ωB97M-V in C-PCM": 53.9}, "energy_without_thermal_terms_by_ωB97M-V_kJ_per_mol": -38.5, "centre": "B6", "centre's_charge": 0.85, "centre's_neighbours": [{"atoms": "B6–O5", "group": "O(Si), which leaves", "length_ang": 1.458, "bond_order": 0.8, "charge": -0.9, "hydrogen_bonds_accepted": 0}, {"atoms": "B6–O7", "group": "OH", "length_ang": 1.469, "bond_order": 0.77, "charge": -0.74, "hydrogen_bonds_accepted": 1, "angle_from_the_leaving_atom": 111}, {"atoms": "B6–O8", "group": "OH", "length_ang": 1.453, "bond_order": 0.81, "charge": -0.76, "hydrogen_bonds_accepted": 1, "angle_from_the_leaving_atom": 109}, {"atoms": "B6–O13", "group": "O(P)", "length_ang": 1.527, "bond_order": 0.65, "charge": -0.88, "hydrogen_bonds_accepted": 0, "angle_from_the_leaving_atom": 105}], "other_changing_bonds": [{"atoms": "O7–H32", "length_ang": 1.475, "bond_order": 0.21}, {"atoms": "O9–H33", "length_ang": 1.284, "bond_order": 0.35}, {"atoms": "O16–H32", "length_ang": 1.05, "bond_order": 0.61}, {"atoms": "O16–H33", "length_ang": 1.142, "bond_order": 0.48}]}], "net_reaction": {"about": "That bond's reaction with the neutral reagent, between separate molecules in the continuum with no explicit water, each at 1 mol/L but for water, which is pure. Against eight measured equilibria, ωB97M-V's net reactions are 28 kJ/mol (109%) too favourable for the four in which HF replaces a borate's OH, and 6 (47%) off on average for the rest.", "smiles": "O=P(O)(O)O + OB(O)O[Si](O)(O)O >> O=P(O)(O)OB(O)O + O[Si](O)(O)O", "free_energy_at_25_C_kJ_per_mol": {"ωB97M-V": 6.8, "PBE0-D3(BJ)": 7.2, "r²SCAN-D4": 7.4, "LC-ωPBE-D3(BJ)": 7.4, "CCSD(T)": 6.7, "ωB97M-V in C-PCM": 8.0}, "energy_without_thermal_terms_by_ωB97M-V_kJ_per_mol": 6.8}, "other_saddles_or_held_points": {"about": "These are the structures' own B3LYP-D4 energies, with no thermal terms, above the reactants' complex. None is on the paths above.", "list": [{"between": ["the reactants' complex", "intermediate 3"], "is_a_saddle": true, "energy_kJ_per_mol": 45.4, "changing_bonds_ang": ["B–O 2.10", "O–H 1.53", "O–H 1.03"]}, {"between": ["intermediate 3", "intermediate 2"], "is_a_saddle": true, "energy_kJ_per_mol": 46.8, "changing_bonds_ang": ["O–H 1.14", "O–H 1.40", "O–H 1.08", "O–H 1.29"]}, {"between": ["intermediate 3", "an adduct"], "is_a_saddle": true, "energy_kJ_per_mol": 49.2, "changing_bonds_ang": ["O–H 1.24", "O–H 1.18"]}, {"between": ["the products' complex", "an adduct"], "is_a_saddle": true, "energy_kJ_per_mol": 64.9, "changing_bonds_ang": ["O–B 2.06"]}]}, "starts_in_the_search": 9378, "series": ["B–OSi(OH)₃, with OH or F on the centre, in which what changes is the number of F groups on the centre", "B(OH)₂ bound to a bridge, in which what changes is the group that leaves", "B(OH)₂–OSi(OH)₃ with each etchant"], "structures_ang": {"the separate cluster": ["O 2.422 1.452 0.560", "B 1.533 0.458 0.258", "O 1.956 -0.838 0.142", "O 0.203 0.745 0.060", "Si -1.135 -0.137 -0.262", "O -1.400 -1.011 1.094", "O -0.992 -1.056 -1.603", "O -2.360 0.864 -0.652", "H 2.009 2.328 0.617", "H 2.907 -0.954 0.293", "H -2.158 -1.614 1.121", "H -0.351 -1.783 -1.606", "H -2.633 1.546 -0.021"], "the reactants' complex": ["O 2.070 -0.876 -0.587", "Si 1.246 -0.899 -1.996", "O 2.390 -1.278 -3.096", "O 0.560 0.548 -2.310", "O 0.074 -2.032 -1.998", "B -1.069 -2.474 -1.380", "O -1.940 -3.202 -2.148", "O -1.357 -2.241 -0.063", "O -1.565 0.042 2.920", "P -0.217 0.385 2.206", "O -0.517 1.661 1.347", "O 0.696 0.774 3.408", "O 0.332 -0.746 1.385", "O -2.959 1.405 -0.148", "O 1.104 2.452 -0.399", "O -3.352 -0.967 1.303", "O 3.193 1.054 3.002", "O -2.041 0.588 -2.558", "O 3.506 1.287 0.321", "H 1.498 -0.801 0.226", "H 2.170 -1.220 -4.037", "H -0.441 0.587 -2.439", "H -2.719 -3.503 -1.657", "H -0.696 -1.708 0.450", "H -2.822 -1.593 0.757", "H 0.196 1.974 0.641", "H 1.708 0.872 3.221", "H -2.144 1.626 0.346", "H -3.288 0.605 0.313", "H 2.019 2.210 -0.126", "H 0.914 1.846 -1.155", "H -2.289 -0.354 2.330", "H -4.096 -1.470 1.669", "H 3.683 0.273 3.304", "H 3.377 1.123 2.028", "H -2.412 0.903 -1.689", "H -2.367 1.215 -3.221", "H 4.371 1.479 -0.072", "H 3.185 0.456 -0.100"], "saddle 1": ["O 2.631 0.007 -0.748", "Si 1.497 -0.449 -1.845", "O 2.268 -0.744 -3.265", "O 0.465 0.775 -2.183", "O 0.726 -1.798 -1.375", "B -0.143 -2.126 -0.322", "O -1.504 -2.277 -0.586", "O 0.421 -2.927 0.681", "O -1.327 -0.265 2.777", "P -0.305 0.392 1.793", "O -0.805 1.860 1.569", "O 1.043 0.500 2.593", "O -0.152 -0.341 0.506", "O -3.293 1.246 0.056", "O 0.380 2.926 -0.392", "O -3.229 -1.241 1.356", "O 2.521 -1.413 1.592", "O -2.106 0.001 -2.087", "O 3.011 2.572 0.220", "H 2.653 -0.490 0.107", "H 3.051 -1.313 -3.243", "H -0.503 0.536 -2.187", "H -1.795 -1.620 -1.257", "H -0.227 -3.223 1.337", "H -2.133 -0.681 2.288", "H -0.316 2.341 0.774", "H 1.696 -0.224 2.331", "H -2.600 1.698 0.575", "H -4.012 1.888 -0.043", "H 1.338 2.961 -0.141", "H 0.359 2.215 -1.076", "H -2.675 -1.731 0.703", "H -3.462 -0.410 0.885", "H 1.854 -2.109 1.368", "H 3.273 -1.856 2.014", "H -2.589 0.507 -1.388", "H -2.635 0.086 -2.894", "H 2.969 1.670 -0.176", "H 3.655 3.056 -0.317"], "intermediate 1": ["O 2.656 0.064 -0.873", "Si 1.462 -0.388 -1.913", "O 2.124 -0.710 -3.379", "O 0.471 0.903 -2.183", "O 0.658 -1.676 -1.368", "B -0.212 -1.793 -0.202", "O -1.579 -2.120 -0.558", "O 0.354 -2.755 0.722", "O -1.222 -0.402 2.754", "P -0.319 0.391 1.745", "O -0.814 1.796 1.515", "O 1.095 0.464 2.432", "O -0.215 -0.369 0.424", "O -3.064 1.770 -0.130", "O 0.439 2.865 -0.463", "O -3.103 -1.714 1.608", "O 2.579 -1.435 1.416", "O -2.094 0.218 -2.130", "O 2.916 2.627 0.071", "H 2.732 -0.474 -0.045", "H 2.819 -1.383 -3.430", "H -0.504 0.676 -2.248", "H -1.901 -1.449 -1.194", "H -0.237 -2.936 1.467", "H -2.022 -0.890 2.334", "H -0.084 2.496 0.341", "H 1.732 -0.267 2.156", "H -2.316 1.810 0.510", "H -3.783 1.333 0.353", "H 1.433 2.884 -0.179", "H 0.413 2.132 -1.168", "H -3.854 -1.155 1.355", "H -2.615 -1.910 0.757", "H 3.299 -1.907 1.859", "H 1.852 -2.093 1.230", "H -2.508 0.793 -1.432", "H -2.633 0.334 -2.927", "H 2.943 1.691 -0.249", "H 3.103 2.580 1.022"], "saddle 2": ["O -2.117 -1.562 -0.019", "Si -1.159 -2.017 1.247", "O -0.773 -3.591 1.151", "O -1.980 -1.783 2.631", "O 0.184 -1.062 1.260", "B 0.142 0.923 1.489", "O -1.060 1.061 2.168", "O 1.332 1.109 2.180", "O -0.815 2.952 -1.399", "P -0.720 1.436 -1.094", "O -0.255 0.646 -2.267", "O -2.156 1.020 -0.589", "O 0.262 1.281 0.119", "O -0.478 4.528 0.540", "O 0.520 -3.887 -1.223", "O 2.366 -0.190 -2.312", "O -1.044 -1.975 -2.429", "O 1.833 3.860 1.784", "O 2.172 -1.886 -0.177", "H -1.817 -1.832 -0.933", "H -0.320 -3.876 0.316", "H -1.959 -0.874 2.978", "H -1.818 1.251 1.595", "H 2.597 3.979 1.199", "H 0.692 -4.710 -1.706", "H 0.991 -1.353 0.706", "H -2.254 0.040 -0.381", "H -0.697 3.602 -0.587", "H -1.178 4.413 1.203", "H 0.001 -3.307 -1.828", "H 2.940 0.576 -2.163", "H 1.239 0.961 3.133", "H 1.451 0.177 -2.333", "H -0.727 -1.040 -2.483", "H -1.614 -2.114 -3.201", "H 0.370 4.291 1.006", "H 1.777 2.891 1.937", "H 2.296 -1.254 -0.930", "H 1.779 -2.685 -0.590"], "the products' complex": ["O -1.047 4.708 0.063", "Si -0.499 3.342 -0.650", "O 0.855 3.003 0.206", "O -0.198 3.668 -2.228", "O -1.568 2.113 -0.632", "B 0.006 -0.032 -1.975", "O 0.672 0.890 -2.734", "O -1.181 -0.571 -2.386", "O 0.491 -0.502 -0.767", "P 1.997 -0.354 -0.188", "O 2.782 -1.553 -0.609", "O 1.771 -0.460 1.382", "O 2.484 1.017 -0.582", "O 1.188 -3.777 -0.905", "O 0.583 -2.720 2.428", "O -1.688 -2.152 1.376", "O 0.474 1.537 2.469", "O -1.428 -3.007 -0.985", "O -1.842 0.465 1.538", "H -1.916 5.049 -0.196", "H 1.488 2.306 -0.128", "H 0.003 2.886 -2.773", "H 1.521 1.145 -2.316", "H -1.501 -0.235 -3.237", "H -1.687 1.541 0.165", "H 1.792 -2.996 -0.828", "H 1.310 0.318 1.828", "H -0.478 -3.299 -1.007", "H 1.492 -4.258 -1.688", "H 0.952 -3.514 2.008", "H 1.121 -1.971 2.082", "H -0.799 -2.408 1.824", "H -1.751 -1.141 1.403", "H 0.629 2.253 1.806", "H 0.736 1.883 3.336", "H -1.462 -2.228 -1.578", "H -1.615 -2.474 0.380", "H -1.064 0.820 2.039", "H -2.623 0.709 2.059"], "saddle 3": ["O -0.984 -1.509 2.571", "Si 0.077 -0.700 1.628", "O -0.254 0.890 1.838", "O 1.577 -1.077 2.101", "O -0.217 -1.183 0.066", "B 0.573 -0.823 -1.208", "O 1.232 -1.977 -1.726", "O -0.307 -0.215 -2.176", "O 2.952 2.216 -0.537", "P 2.859 0.790 -1.184", "O 4.048 -0.045 -0.879", "O 2.800 0.974 -2.766", "O 1.498 0.245 -0.703", "O 0.623 2.959 0.279", "O -3.558 -1.087 1.528", "O -1.352 2.169 -1.334", "O 3.193 -2.308 0.368", "O -2.844 1.471 1.001", "O -2.322 -2.271 -0.425", "H -1.942 -1.399 2.382", "H 0.205 1.596 1.321", "H 2.188 -1.576 1.493", "H 1.848 -2.350 -1.071", "H -0.840 -0.866 -2.653", "H -3.497 -0.111 1.360", "H -1.289 -1.761 -0.203", "H 2.052 1.507 -3.091", "H 0.475 3.864 0.594", "H 2.054 2.590 -0.230", "H -4.443 -1.267 1.879", "H -0.099 2.759 -0.388", "H -1.027 1.296 -1.666", "H -1.994 1.946 -0.627", "H 3.661 -1.549 -0.061", "H 3.879 -2.917 0.680", "H -3.280 2.207 1.457", "H -1.964 1.371 1.434", "H -2.622 -1.982 -1.305", "H -2.960 -1.874 0.252"], "intermediate 2": ["O -1.007 -1.516 2.539", "Si 0.060 -0.685 1.639", "O -0.276 0.898 1.829", "O 1.564 -1.066 2.073", "O -0.221 -1.160 0.044", "B 0.606 -0.802 -1.278", "O 1.235 -1.974 -1.757", "O -0.285 -0.200 -2.220", "O 2.956 2.203 -0.477", "P 2.881 0.797 -1.163", "O 4.058 -0.050 -0.852", "O 2.848 1.017 -2.740", "O 1.505 0.239 -0.725", "O 0.616 2.946 0.290", "O -3.554 -1.072 1.641", "O -1.340 2.188 -1.356", "O 3.150 -2.317 0.346", "O -2.867 1.481 0.953", "O -2.374 -2.386 -0.415", "H -1.970 -1.388 2.356", "H 0.186 1.612 1.320", "H 2.166 -1.582 1.467", "H 1.861 -2.334 -1.100", "H -0.780 -0.850 -2.738", "H -3.508 -0.109 1.420", "H -1.100 -1.688 -0.165", "H 2.110 1.563 -3.065", "H 0.469 3.850 0.610", "H 2.051 2.577 -0.189", "H -4.382 -1.213 2.124", "H -0.097 2.757 -0.391", "H -1.018 1.320 -1.702", "H -1.991 1.954 -0.661", "H 3.646 -1.563 -0.060", "H 3.812 -2.956 0.649", "H -3.309 2.229 1.384", "H -1.995 1.394 1.402", "H -2.724 -2.131 -1.283", "H -2.986 -1.983 0.251"], "saddle 4": ["O -1.369 2.713 -2.750", "Si -0.600 2.050 -1.472", "O -1.021 2.868 -0.128", "O 1.005 2.016 -1.716", "O -1.151 0.491 -1.355", "B -0.562 -1.101 -2.152", "O -1.771 -1.753 -2.432", "O 0.175 -0.650 -3.245", "O 0.084 -1.700 -1.026", "P 1.470 -1.458 -0.311", "O 2.415 -2.652 -0.805", "O 1.231 -1.605 1.175", "O 2.130 -0.196 -0.790", "O 3.192 -0.764 2.933", "O 0.479 2.189 2.028", "O 2.924 1.480 1.297", "O -0.512 -0.173 2.311", "O -3.210 -2.584 -0.250", "O -2.577 -0.211 0.741", "H -1.184 3.633 -2.990", "H -0.484 2.700 0.688", "H 1.484 1.217 -1.367", "H -2.193 -1.443 -3.246", "H 1.075 -0.367 -3.027", "H -1.743 0.274 -0.573", "H 2.146 -3.533 -0.494", "H 0.191 -0.781 1.844", "H 2.497 -1.151 2.351", "H 2.780 -0.701 3.808", "H 0.507 2.767 2.806", "H 1.434 2.000 1.772", "H 3.134 0.802 1.980", "H 2.705 0.933 0.508", "H -1.355 -0.202 1.745", "H -0.147 0.781 2.258", "H -2.769 -2.372 -1.108", "H -4.144 -2.728 -0.467", "H -3.345 0.326 0.991", "H -2.921 -1.112 0.468"], "intermediate 3": ["O 2.689 0.054 -0.806", "Si 1.515 -0.409 -1.852", "O 2.321 -0.864 -3.205", "O 0.529 0.860 -2.198", "O 0.663 -1.661 -1.268", "B -0.169 -1.712 -0.103", "O -1.605 -2.014 -0.576", "O 0.279 -2.724 0.809", "O -1.423 -0.301 2.760", "P -0.431 0.353 1.862", "O -0.878 1.821 1.528", "O 0.998 0.500 2.521", "O -0.225 -0.341 0.497", "O -3.208 1.705 -0.145", "O 0.476 2.929 -0.302", "O -3.139 -1.941 1.479", "O 2.570 -1.370 1.526", "O -2.095 0.129 -2.016", "O 3.114 2.559 0.288", "H 2.752 -0.463 0.035", "H 1.815 -0.977 -4.024", "H -0.442 0.653 -2.203", "H -1.902 -1.264 -1.184", "H -0.296 -2.828 1.581", "H -3.203 -2.788 1.947", "H -0.297 2.301 0.805", "H 1.666 -0.193 2.232", "H -2.480 1.835 0.498", "H -3.450 2.598 -0.435", "H 1.429 2.946 -0.035", "H 0.458 2.260 -1.024", "H -2.264 -2.042 0.211", "H -2.565 -1.361 2.046", "H 1.882 -2.061 1.359", "H 3.302 -1.798 1.995", "H -2.553 0.754 -1.387", "H -2.642 0.095 -2.816", "H 3.063 1.683 -0.161", "H 3.744 3.077 -0.236"], "saddle 5": ["O 2.678 0.059 -0.773", "Si 1.506 -0.393 -1.829", "O 2.317 -0.766 -3.206", "O 0.509 0.892 -2.124", "O 0.669 -1.673 -1.310", "B -0.203 -1.766 -0.145", "O -1.581 -2.100 -0.530", "O 0.337 -2.754 0.773", "O -1.501 -0.395 2.663", "P -0.476 0.353 1.811", "O -0.879 1.789 1.518", "O 0.901 0.403 2.603", "O -0.207 -0.370 0.474", "O -3.096 1.774 -0.134", "O 0.449 2.832 -0.355", "O -3.019 -1.903 1.526", "O 2.527 -1.391 1.528", "O -2.069 0.203 -2.080", "O 2.912 2.573 0.283", "H 2.723 -0.463 0.070", "H 1.805 -0.885 -4.020", "H -0.465 0.663 -2.183", "H -1.900 -1.410 -1.152", "H -0.254 -2.919 1.522", "H -3.061 -2.754 1.994", "H -0.101 2.437 0.443", "H 1.577 -0.271 2.299", "H -2.338 1.852 0.496", "H -3.297 2.682 -0.406", "H 1.432 2.858 -0.058", "H 0.438 2.122 -1.077", "H -2.484 -2.059 0.636", "H -2.334 -1.197 2.105", "H 1.824 -2.066 1.319", "H 3.252 -1.855 1.975", "H -2.500 0.811 -1.420", "H -2.593 0.272 -2.892", "H 2.969 1.680 -0.140", "H 3.534 3.136 -0.204"]}, "run_times": ["search by a learned potential (OrbMol-v2) plus a model of solvation (39 atoms): 983 s on 32 vCPUs (Intel Xeon).", "convergence of saddles, with the descents to their ends, by B3LYP-D4 in C-PCM water, in PySCF, 9 runs (39 atoms): 1,016 to 2,013 s each on 16 vCPUs (AMD EPYC, Intel Xeon).", "relaxation of the lowest candidates by B3LYP-D4 in C-PCM water, in PySCF, 7 runs (39 atoms): 116 to 1,127 s each on 16 vCPUs (AMD EPYC, Intel Xeon).", "vibrations by B3LYP-D4 in C-PCM water, in PySCF, 20 runs (39 atoms): 1,036 to 1,898 s each on 32 vCPUs (AMD EPYC, Intel Xeon).", "def2-TZVPD single points in PySCF, in four functionals in SMD water, and in ωB97M-V also in C-PCM and a vacuum, 14 runs (39 atoms): 773 to 1,211 s each on 16 vCPUs (AMD EPYC, Intel Xeon).", "search by a learned potential (OrbMol-v2) plus a model of solvation, 5 runs (12 to 26 atoms): 113 to 1,265 s each on 16 vCPUs (AMD EPYC).", "relaxation of the lowest candidates by B3LYP-D4 in C-PCM water, in PySCF, 4 runs (8 to 13 atoms): 57 to 233 s each on 4 vCPUs (AMD EPYC).", "vibrations by B3LYP-D4 in C-PCM water, in PySCF, 3 runs (13 to 26 atoms): 165 to 778 s each on 16 vCPUs (AMD EPYC, Intel Xeon).", "relaxation of the lowest candidates by B3LYP-D4 in C-PCM water, in PySCF, 2 runs (26 atoms): 303 to 778 s each on 8 vCPUs (AMD EPYC).", "def2-TZVPD single points in PySCF, in four functionals in SMD water, and in ωB97M-V also in C-PCM and a vacuum, 6 runs (8 to 26 atoms): 118 to 909 s each on 4 vCPUs (AMD EPYC, Intel Xeon).", "search by a learned potential (OrbMol-v2) plus a model of solvation, 2 runs (8 to 9 atoms): 161 to 208 s each on 4 vCPUs (AMD EPYC).", "vibrations by B3LYP-D4 in C-PCM water, in PySCF, 3 runs (8 to 12 atoms): 62 to 234 s each on 4 vCPUs (AMD EPYC)."]}